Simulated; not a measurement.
{"formula": "Ca2IrN2", "space_group": "I4/mmm", "property": "magnetic ground state among collinear orders", "method": {"name": "r²SCAN", "program": "dft", "known_error": "On metals with no moment on V to Ni or in an f shell in our tests, it told rightly whether a magnet has a net moment or is an antiferromagnet in 4 of 7, gave moments to 7 of 18 that have no magnetic order, and made weak magnets' moments several times too large. Its competing phases and elements may have used one too. Put on one zero, their energies agreed within 0.13 meV per atom in nine of ten, but about one magnetic run in fifty ended in another state."}, "notes": ["The moments are spins alone, and a site's is that within a sphere whose radius is about 0.4 of its atom's shortest bond.", "The values with spin–orbit coupling rest on a further run, with no atom moved and the spins started along c. All the others leave it out."], "caution": "Some of these results are doubtful; see the notes after them.", "values": {"magnetic_order": "antiferromagnetic", "kind_of_order_is_decided_in_this_method": true, "net_moment_μB_per_formula_unit": 0.0, "site_moments_μB": {"Ir": [0.19, -0.19], "N": [0.06, -0.06]}, "with_spin_orbit": {"sizes_of_spin_moments_μB": {"Ir": 0.18}}, "without_it_on_the_same_k_points": {"sizes_of_spin_moments_μB": {"Ir": 0.19}}, "list_of_orders": [{"order": "the ground state's order (spins opposed in all of the Ir–Ir pairs at 6.58 Å)", "energy_meV_per_magnetic_atom": -4.1}, {"order": "parallel spins", "energy_meV_per_magnetic_atom": 0}, {"order": "no moments", "energy_meV_per_magnetic_atom": 8.7}]}, "structure": {"cell": {"a": 3.639, "c": 12.132}, "sites": [["Ca", "4e", 0, 0, 0.3521], ["Ir", "2a", 0, 0, 0], ["N", "4e", 0, 0, 0.1524]], "relaxed_in": "r²SCAN", "starting_structure": "a calculated one, made by putting other elements into a structure from the Materials Project or the Crystallography Open Database and relaxing it with the learned potential PET-OMat"}, "ground_state": {"method": "r²SCAN", "program": "dft", "energy_above_hull_meV_per_atom": 2}, "notes_on_the_results": {"notes": ["By their coarse meshes of k-points, the list's energies can be several meV off.", "Spins are parallel out to 5.15 Å, and opposed in all of the Ir–Ir pairs at 6.59 Å and in none at 7.28 Å. The spins form alternating (001) layers, 6.1 Å apart. DFT often gives a metal weak moments that the real one lacks, so this one's may not be real.", "This is the lowest state found from eight collinear starts. The list's distances and energies, per Ir, are from rougher runs with fewer k-points, on the structure relaxed from parallel spins. With the two compared states relaxed and with the full k-points, this state lies 6.2 meV per Ir below parallel spins."]}}